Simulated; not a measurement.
{"formula": "ScTi5Ir6", "space_group": "Immm", "property": "Mössbauer parameters", "of": {"nucleus": "193Ir"}, "method": {"name": "r²SCAN", "program": "dft", "known_error": "These runs use's own PAW data, which differ from the ground state's."}, "notes": ["Spin–orbit coupling is left out, which can move the gradients at and beside Ir. In our tests it moved some heavy elements' by next to nothing, and Bi's in Bi₂Se₃ by over half."], "structure": {"cell": {"a": 4.228, "b": 6.918, "c": 12.44}, "sites": [["Sc", "2a", 0, 0, 0], ["Ti", "2d", 0.5, 0, 0.5], ["Ti", "4i", 0, 0, 0.321], ["Ti", "4j", 0.5, 0, 0.1554], ["Ir", "4h", 0, 0.2215, 0.5], ["Ir", "8l", 0, 0.2687, 0.1691]], "relaxed_in": "r²SCAN", "starting_structure": "a calculated one from the Alexandria database"}, "values": {"sites": {"Ir1": {"isomer_shift_mm_per_s": 1.26, "quadrupole_splitting_mm_per_s": -1.24, "Vzz_1e21_V_per_m2": -7.74, "asymmetry": 0.51, "Vzz_axis": "along b"}, "Ir2": {"isomer_shift_mm_per_s": 1.27, "quadrupole_splitting_mm_per_s": 0.86, "Vzz_1e21_V_per_m2": 5.52, "asymmetry": 0.26, "Vzz_axis": "at 32° to its shortest bond (to Ti)"}}, "mean_isomer_shift_mm_per_s": 1.27}, "ground_state": {"method": "r²SCAN", "program": "dft", "energy_above_hull_meV_per_atom": 29, "magnetic_order": "none"}, "notes_on_the_results": {"notes": ["The parameters are for atoms at rest. Velocities are for the γ ray of 73 keV. The splitting has the sign of eQVzz, for the ground level's tabulated quadrupole moment Q of +751 mb (Stone, IAEA, INDC(NDS)-0833, 2021). A site's number counts its element's sites in the structure's order.", "By Löwdin's projections in the DFT code, Ir1's d orbitals hold 8.00 electrons, and dxy + dx²−y² − (dxz + dyz)/2 − dz² is −0.10, with z along the axis of Vzz; Ir2's d orbitals hold 8.01 electrons, and dxy + dx²−y² − (dxz + dyz)/2 − dz² is −0.04, with z along the axis of Vzz. These counts move charge from anions to cations, so they compare only between sites with like neighbours, and to about 0.03 electron. A positive imbalance makes Vzz more positive, but uneven p orbitals, which aren't counted, often outweigh it.", "The isomer shift is against Ir metal, from the density at the nucleus by a straight line that is fitted to the measured shifts of 7 sites. So few sites make the known error itself unsure, and five of them are complex ions, which we calculated in salts of our own choice."]}, "run_times": {"this_property": ["r²SCAN single point with electric field gradients (12 atoms, 1,080 k-points): 2.5 min on 4 vCPUs (Intel Xeon).", "r²SCAN single point with electric field gradients on a coarser k-mesh as a check (12 atoms, 480 k-points): 31 s on 4 vCPUs (Intel Xeon).", "r²SCAN single point (12 atoms, 480 k-points): 34 s on 4 vCPUs (AMD EPYC).", "Together these used 15 vCPU-minutes."]}}